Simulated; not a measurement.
{"formula": "Mg10PtBi4", "space_group": "I4/m", "property": "electric field gradients and quadrupole couplings", "method": {"name": "r²SCAN+rVV10", "program": "dft", "known_error": "In our tests on 74 crystals, 83 quadrupole couplings of various elements lay typically 10% from the measured ones, and within 25% four times in five, though small ones can be far off."}, "notes": ["The gradients are for atoms at rest. Vzz is the tensor's principal value of largest size. A coupling is the size of eQVzz/h, for the isotope's tabulated quadrupole moment Q (Stone, IAEA, INDC(NDS)-0833, 2021, and for Bi arXiv:2503.19488). A site's number counts its element's sites in the structure's order. The gradients are calculated with harder PAW data than usual, which can change the gradients at elements other than Bi by about a tenth.", "Spin–orbit coupling is left out, which can move the gradients at and beside Pt and Bi. In our tests it moved some heavy elements' by next to nothing, and Bi's in Bi₂Se₃ by over half.", "The remaining notes are on the crystal's structure and ground state.", "The ground state's two gaps alone don't show whether spin–orbit coupling has inverted the bands.", "Without spin–orbit coupling, the gap in r²SCAN+rVV10 of a compound of Pb, Bi or Po can be far wider than the real one, as it is in PbTe and Bi₂Te₃.", "With spin–orbit coupling a gap in r²SCAN+rVV10 is usually too narrow, unless the bands are inverted, so it needn't be nearer the real one than the gap without."], "values": {"sites": {"Mg1": {"Vzz_1e21_V_per_m2": -0.071, "asymmetry": 0.0, "isotope": "25Mg", "quadrupole_coupling_size_MHz": 0.339, "highest_NQR_line_MHz": 0.102}, "Mg2": {"Vzz_1e21_V_per_m2": -2.04, "asymmetry": 0.07, "isotope": "25Mg", "quadrupole_coupling_size_MHz": 9.83, "highest_NQR_line_MHz": 2.95}, "Pt": {"Vzz_1e21_V_per_m2": null}, "Bi": {"Vzz_1e21_V_per_m2": -2.05, "asymmetry": 0.54, "Vzz_axis": "at right angles to c", "isotope": "209Bi", "quadrupole_coupling_size_MHz": 20.9, "highest_NQR_line_MHz": 3.4}}}, "structure": {"cell": {"a": 10.773, "c": 6.84}, "sites": [["Mg", "4d", 0, 0.5, 0.25], ["Mg", "16i", 0.0894, 0.1776, 0.2209], ["Pt", "2a", 0, 0, 0], ["Bi", "8h", 0.1989, 0.4014, 0]], "relaxed_in": "r²SCAN+rVV10", "starting_structure": "a calculated one from the Alexandria database"}, "ground_state": {"method": "r²SCAN+rVV10", "program": "dft", "energy_above_hull_meV_per_atom": 0, "magnetic_order": "none"}, "notes_on_the_results": {"notes": ["In 10²¹ V/m², Vzz comes out as +0.93 (asymmetry 0.00) at Pt. That isn't given as a value, since it's what is left of large parts that cancel, on which our codes have disagreed.", "By Löwdin's projections, Bi's p orbital along the axis of Vzz holds 1.68 electrons, and the two across it 1.65 each on average. These counts move charge from anions to cations, so they compare only between sites with like neighbours, and to about 0.03 electron. In our tests an imbalance of under 0.2 electron followed the gradient poorly."]}, "run_times": {"this_property": ["r²SCAN+rVV10 single point with electric field gradients (15 atoms, 96 k-points, 800 eV cutoff): 49 s on 4 vCPUs (AMD EPYC).", "r²SCAN+rVV10 single point (15 atoms, 96 k-points): 31 s on 4 vCPUs (AMD EPYC).", "Together these used 5.3 vCPU-minutes."]}}